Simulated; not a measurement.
{"formula": "K2TeOF4", "space_group": "Cmcm", "property": "quasiparticle band gap", "method": {"name": "G₀W₀ from r²SCAN, without phonons or spin–orbit coupling, but for the values that name the coupling", "program": "dft", "known_error": "In our tests on 11 crystals to which it gave over 7 eV, G₀W₀ from r²SCAN missed the measured band gap by 0.45 eV on average and by up to 0.9, and was too wide in all five oxides and too narrow in three of four fluorides."}, "notes": ["For the gap with spin–orbit coupling, each band edge is moved as the coupling moves it in r²SCAN.", "Excitons absorb light below this gap: by some tens of meV in a covalent semiconductor, by up to several tenths of an eV in an oxide, and by 1 to 4 eV where molecular ions or separate groups, such as NO₂⁻ or VO₄³⁻, hold them.", "The DFT code gives the quasiparticle levels, and our own scripts extrapolate them in plane waves and k-points and interpolate them onto a denser mesh of k-points.", "Coordinates of k are in the reciprocal axes of the conventional cell."], "caution": "Some of these results are doubtful; see the notes after them.", "values": {"band_gap_eV": 8.41, "gap_type": "indirect, but nearly direct", "valence_top_at": "zone-boundary point k = (0, 0, 0.5)", "conduction_bottom_at": "near k = (0, 1, 0.2)", "least_direct_gap_eV": 8.47, "least_direct_gap_at": "near k = (0, 1, 0.27)", "numerical_error_eV": 0.11, "quasiparticle_weight_at_valence_top": 0.79, "quasiparticle_weight_at_conduction_bottom": 0.85, "gap_between_the_same_states_in_r²SCAN_eV": 5.47, "gap_between_the_same_states_with_bare_exchange_eV": 14.8, "band_gap_with_spin_orbit_eV": 8.35, "conduction_bottom_with_spin_orbit_at": "near k = (0, 1, 0.27)", "least_direct_gap_with_spin_orbit_eV": 8.41}, "structure": {"cell": {"a": 6.257, "b": 13.48, "c": 6.638}, "sites": [["K", "4c", 0, 0.0616, 0.25], ["K", "4c", 0, 0.7463, 0.25], ["Te", "4c", 0, 0.3943, 0.25], ["O", "4c", 0, 0.2612, 0.25], ["F", "16h", 0.2401, 0.3892, 0.0346]], "relaxed_in": "r²SCAN", "starting_structure": "a calculated one from the Materials Project"}, "ground_state": {"method": "r²SCAN", "program": "dft", "energy_above_hull_meV_per_atom": 9, "band_gap_eV": 5.47, "band_gap_with_spin_orbit_eV": 5.41, "magnetic_order": "none"}, "notes_on_the_results": {"notes": ["Other k-points, in another valley or along a flat band, lie so near an edge in energy that whether the gap is direct is too close to tell. Taken at face value, the valence band is 0.02 eV lower at a point near k = (0, 0.5, 0.4) than at the zone-boundary point k = (0, 0, 0.5).", "In r²SCAN the valence-band top is at a point near k = (0.5, 0, 0), where G₀W₀'s band is too near its own top to tell which is higher.", "On 27 k-points, with the screening and the empty bands cut off at 100 eV, G₀W₀'s gap is an unconverged 8.15 eV. Extrapolating the mesh, from 6 and 27 points, changes that by 0.00 eV. Extrapolating the basis, by runs with harder PAW files and cutoffs of up to 260 eV on a coarser mesh, and by a remainder that is fitted to higher cutoffs in small cells, changes it by +0.26 eV. An edge lies between the mesh's points, where the correction is interpolated. The numerical error is about ±0.11 eV, mostly from interpolating between the mesh's k-points.", "Leaving out phonons usually makes so wide a gap wider than the real one, but G₀W₀ itself can fall short here, and the two errors then partly cancel: against measured gaps with the phonons' narrowing removed, G₀W₀ from r²SCAN was 0.3 eV too narrow in MgO and 0.9 in LiF."]}, "run_times": {"this_property": ["G₀W₀@r²SCAN quasiparticle energies with their ground state, 3 runs (16 atoms, 6 k-points): from 41 s (704 bands, 100 eV screening cutoff) to 83 s (752 bands, 105 eV screening cutoff) on 4 vCPUs (Intel Xeon), summing to 2.8 min.", "G₀W₀@r²SCAN quasiparticle energies with their ground state, 2 runs (16 atoms): 11 s (3×3×3 k-mesh, 704 bands, 100 eV screening cutoff) and 70 s (6 k-points, 1,415 bands, 165 eV screening cutoff) on 16 vCPUs.", "G₀W₀@r²SCAN quasiparticle energies with their ground state (16 atoms, 6 k-points, 2,733 bands, 260 eV screening cutoff): 96 s on 60 vCPUs (Intel Xeon).", "r²SCAN single point with band energies, 2 runs (16 atoms, 36 k-points): 11 s (bands at 9 k-points) and 17 s (bands at 1 k-point) on 4 vCPUs (Intel Xeon).", "r²SCAN+SOC single point with band energies (16 atoms, 36 k-points, with a search for the band edges over many further k-points): 15 s on 16 vCPUs (Intel Xeon).", "Together these used 2.2 vCPU-hours."]}}